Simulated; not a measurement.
{"formula": "Bi2W2O9", "space_group": "Pbcn", "property": "point defect", "of": {"defect": "O vacancy", "site": ["O", "8d", 0.2498, 0.012, 0.4141]}, "method": {"name": "HSE06 supercell at one k-point, with the atoms held where r²SCAN left them after a search in PBEsol, and corrected for its size", "program": "VASP 6.6.1, with our DFT code for the band gap and the permittivities, and pydefect 0.10.1 for the correction", "known_error": "Seven anion vacancies' levels were 0.5 eV from measured ones on average."}, "notes": ["In such a compound of Bi and W, HSE06's gap may be too wide as well as too narrow, and the levels' depths err with it."], "caution": "Some of these results are doubtful; see the notes after them.", "values": {"host_band_gap_eV": 3.57, "stable_charges": [2, 0], "further_charges_may_be_stable": true, "transition_levels": [{"charges": "+2/0", "above_valence_band_eV": 2.81, "below_conduction_band_eV": 0.75}]}, "structure": {"cell": {"a": 23.836, "b": 5.436, "c": 5.458}, "sites": [["Bi", "8d", 0.1963, 0.2282, 0.1342], ["W", "8d", 0.0764, 0.2543, 0.6666], ["O", "4c", 0, 0.6911, 0.25], ["O", "8d", 0.0655, 0.0424, 0.4254], ["O", "8d", 0.0879, 0.4694, 0.9937], ["O", "8d", 0.1515, 0.1809, 0.7268], ["O", "8d", 0.2498, 0.012, 0.4141]], "relaxed_in": "r²SCAN", "starting_structure": "a measured one from the Crystallography Open Database"}, "ground_state": {"method": "r²SCAN", "program": "our DFT code", "energy_above_hull_meV_per_atom": 0, "magnetic_order": "none"}, "notes_on_the_results": {"notes": ["Charges from +2 to 0 were calculated, in a supercell of 208 atoms whose images lie 10.9 Å apart. There, at one mean-value k-point, away from Γ, VASP relaxed nine defect structures with PBEsol, and then, with r²SCAN, the best at each charge that the defect held. A relaxation stops, often at its first step in the second functional, once it is predicted to gain under 4 meV more in the first or 8 meV in the second, and that gain is counted. One that runs out of steps may have up to 50 meV left. The size correction (after Kumagai and Oba) uses a static permittivity of 31 to 56 by axis. Of three sites it is on the one that is lowest at a charge of +2, by 0.59 and 0.92 eV in PBEsol. Its other charges were started only there, and on another site its levels may differ. Of the nine sites that O has, only three were calculated.", "VASP then ran HSE06 on three of the defect's structures and on the perfect cell, with the atoms held. Those are the states that were stable in r²SCAN or might become so, and the hybrid hasn't tested any other charge. The valence-band top is the perfect cell's highest level, moved by r²SCAN's step from its k-point to the true top, and the gap of 3.6 eV is HSE06's by our DFT code. These values leave out spin–orbit coupling, which narrows the ground state's gap by 0.09 eV.", "As the Fermi level rises through the gap, the defect's charge goes from +2 to 0. (+2/0) lies 2.81 eV above the valence-band top and 0.75 eV below the conduction-band bottom. It takes more than one electron at once (negative U), and there the charge +1 lies 0.28 eV higher. No negative state was found to be stable in the gap.", "Counting from the valence-band top, the study from r²SCAN's energies, in the same gap, has (+2/0) at 2.81 eV.", "At a charge of +2, its 4 nearest Bi (at first 2.18 to 2.52 Å away) move by 0.2 to 0.4 Å outwards. At a charge of 0, its 4 nearest Bi (at first 2.18 to 2.52 Å away) move by up to 0.2 Å outwards and 0.2 Å inwards.", "No run was made at a negative charge, since the search stops where PBEsol shows no level of the defect's own for more electrons, so such a state isn't ruled out.", "The remaining notes are on the crystal's structure and ground state.", "The crystal's relaxation began in space group Pna2_1 with 52 atoms in the primitive cell, and ended within 0.03 Å of the higher symmetry of space group Pbcn.", "Without spin–orbit coupling, a wide gap in r²SCAN of an oxide of Bi is typically within about 10% of the measured edge of absorption."]}, "run_times": {"this_property": ["Our DFT code, r²SCAN single point (52 atoms, 18 k-points): 45 s on 4 vCPUs (AMD EPYC).", "Our DFT code, r²SCAN single point (52 atoms, 50 k-points): 35 s on 16 vCPUs (AMD EPYC).", "Our DFT code, HSE06 single point with band energies (52 atoms, 18 k-points, bands at 4 k-points): 6.8 min on 32 vCPUs (AMD EPYC).", "Our DFT code, r²SCAN single point with band energies (52 atoms, 30 k-points, bands at 4 k-points): 36 s on 16 vCPUs (AMD EPYC).", "Our DFT code, r²SCAN DFPT Γ-point phonons, permittivity and Born charges with their ground state (52 atoms, 24 k-points, further k-points of its own for the field's response): 12 min on 16 vCPUs (AMD EPYC).", "pydefect, finite-size charge corrections, 13 runs: 2 to 8 s each on 4 vCPUs, summing to 62 s.", "Its runs, timed or not, include those on the perfect crystal, and the semilocal search for the defect's structures."]}}